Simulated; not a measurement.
{"formula": "Mo3Fe2N", "space_group": "P4_132", "property": "magnetic ground state among collinear orders", "method": {"name": "r²SCAN", "program": "dft", "known_error": "On metals of V to Ni other than oxides and halides in our tests, it told rightly whether a magnet has a net moment or is an antiferromagnet in 82 of 96, made strong magnets' net moments 14% too large on average, and gave moments to 13 of 22 that have no magnetic order. Its competing phases and elements may have used any of our builds. Put on one zero, their energies agreed within 0.13 meV per atom in nine of ten, but about one magnetic run in fifty ended in another state."}, "notes": ["The moments are spins alone, and a site's is that within a sphere whose radius is about 0.4 of its atom's shortest bond.", "Moments that are too large can reverse the polarisation's sign, as they do in iron.", "In our tests r²SCAN made most magnetic metals' net moments too large, a few by over half. A weak moment can be several times too large, and even a large one may not be real.", "r²SCAN puts the magnetic metals Cr, Fe and Co too low in energy beside many of their compounds, so this crystal's energy above the hull may be too high."], "caution": "Some of these results are doubtful; see the notes after them.", "structure": {"cell": {"a": 6.699}, "sites": [["Mo", "12d", 0.125, 0.2031, 0.4531], ["Fe", "8c", 0.0694, 0.0694, 0.0694], ["N", "4a", 0.375, 0.375, 0.375]], "relaxed_in": "r²SCAN", "starting_structure": "a calculated one from the Alexandria database"}, "values": {"magnetic_order": "ferromagnetic", "kind_of_order_is_decided_in_this_method": true, "net_moment_μB_per_formula_unit": 4.93, "magnetisation_T": 0.77, "site_moments_μB": {"Mo": -0.07, "Fe": 2.71}, "spin_polarisation_at_fermi_level_percent": -46, "list_of_orders": [{"order": "parallel spins", "energy_meV_per_magnetic_atom": 0}, {"order": "spins opposed in 1/4 of the Fe–Fe pairs at 2.48 Å and 3/4 at 4.51 Å", "energy_meV_per_magnetic_atom": 52}, {"order": "spins opposed in 1/3 of the Fe–Fe pairs at 2.48 Å and none at 4.51 Å", "energy_meV_per_magnetic_atom": 64}, {"order": "spins opposed in 1/3 of the Fe–Fe pairs at 2.48 Å and all at 4.51 Å", "energy_meV_per_magnetic_atom": 69}, {"order": "spins opposed in all of the Fe–Fe pairs at 2.48 Å and all at 4.51 Å", "energy_meV_per_magnetic_atom": 106}]}, "ground_state": {"method": "r²SCAN", "program": "dft", "energy_above_hull_meV_per_atom": 53}, "notes_on_the_results": {"notes": ["By their coarse meshes of k-points, the list's energies can be several meV off.", "The polarisation is averaged over about 0.1 eV, and is negative since it favours the minority spin.", "This is the lowest state found from nine collinear starts. The list's distances and energies, per Fe, are from rougher runs with fewer k-points, on the structure relaxed from parallel spins. With the two compared states relaxed and with the full k-points, the best other state lies 31 meV per Fe higher. The list leaves out further states, from +106 up."]}}